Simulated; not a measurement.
{"formula": "C28H38Br2Cu2N2P2PtS2", "space_group": "P-1", "property": "band gap", "method": {"name": "HSE06, without phonons or spin–orbit coupling, but for the values that name the coupling", "program": "dft", "known_error": "In our tests on nine compounds of Pd, Pt or Ir without moments, none an oxide, fluoride or chloride, HSE06 missed the measured gap by 0.3 eV on average, either way."}, "notes": ["HSE06's band edges were sought on its k-mesh, at points where the ground state's bands lie at or near their edges, and where its own levels pointed to a narrower gap. So a place that symmetry doesn't fix is usually taken from those bands, and is only rough.", "The change that spin–orbit coupling makes to the gap is from HSE06 made self-consistent with it.", "Coordinates of k are in the reciprocal axes of the conventional cell.", "The remaining notes are on the crystal's structure and ground state.", "r²SCAN binds monovalent Cu in halides too weakly against divalent Cu and the metal, by 0.3 to 0.5 eV for each Cu atom in our tests against measurement. So it makes the real CuCl, CuBr and CuI unstable, and halides with less Cu too stable."], "structure": {"cell": {"a": 9.076, "b": 9.545, "c": 9.897, "alpha": 78.07, "beta": 82.98, "gamma": 89.43}, "sites": [["N", "2i", 0.0352, 0.7244, 0.4601], ["H", "2i", 0.0284, 0.354, 0.0775], ["H", "2i", 0.0381, 0.601, 0.1897], ["H", "2i", 0.0866, 0.6594, 0.7593], ["H", "2i", 0.1159, 0.4676, 0.3142], ["H", "2i", 0.1186, 0.1532, 0.3645], ["H", "2i", 0.159, 0.9854, 0.317], ["H", "2i", 0.1642, 0.0743, 0.6363], ["H", "2i", 0.1649, 0.686, 0.9081], ["H", "2i", 0.1729, 0.9035, 0.5884], ["H", "2i", 0.2201, 0.373, 0.6029], ["H", "2i", 0.2267, 0.6171, 0.2157], ["H", "2i", 0.2309, 0.1452, 0.2043], ["H", "2i", 0.2825, 0.9401, 0.7151], ["H", "2i", 0.3356, 0.8387, 0.4021], ["H", "2i", 0.3393, 0.5942, 0.466], ["H", "2i", 0.41, 0.4378, 0.9613], ["H", "2i", 0.4731, 0.3364, 0.1751], ["H", "2i", 0.4908, 0.7558, 0.3223], ["H", "2i", 0.4978, 0.9409, 0.3262], ["Pt", "1a", 0, 0, 0], ["Cu", "2i", 0.3561, 0.0922, 0.9561], ["C", "2i", 0.0661, 0.7015, 0.8543], ["C", "2i", 0.0709, 0.6618, 0.3737], ["C", "2i", 0.1159, 0.5817, 0.2671], ["C", "2i", 0.1361, 0.0979, 0.2779], ["C", "2i", 0.1514, 0.1513, 0.9142], ["C", "2i", 0.1765, 0.9596, 0.6736], ["C", "2i", 0.2396, 0.2562, 0.8693], ["C", "2i", 0.2851, 0.4377, 0.6525], ["C", "2i", 0.3041, 0.3899, 0.793], ["C", "2i", 0.3532, 0.5628, 0.5749], ["C", "2i", 0.3939, 0.4733, 0.853], ["C", "2i", 0.4419, 0.6452, 0.6355], ["C", "2i", 0.4563, 0.836, 0.3831], ["C", "2i", 0.461, 0.5987, 0.776], ["P", "2i", 0.0286, 0.8915, 0.8103], ["S", "2i", 0.4656, 0.1967, 0.4551], ["Br", "2i", 0.3913, 0.8392, 0.0283]], "relaxed_in": "r²SCAN+rVV10", "starting_structure": "a measured one from the Crystallography Open Database"}, "values": {"band_gap_eV": 3.32, "gap_type": "indirect", "valence_top_at": "zone-boundary point k = (0.5, 0, 0)", "conduction_bottom_at": "near k = (−0.03, 0.45, 0.06)", "least_direct_gap_eV": 3.44, "least_direct_gap_at": "zone-boundary point k = (0, 0, 0.5)", "band_gap_with_spin_orbit_eV": 3.29, "least_direct_gap_with_spin_orbit_eV": 3.42}, "ground_state": {"method": "r²SCAN+rVV10", "program": "dft", "energy_above_hull_meV_per_atom": 207, "band_gap_eV": 2.53, "band_gap_with_spin_orbit_eV": 2.49, "magnetic_order": "none"}, "notes_on_the_results": {"notes": ["The remaining notes are on the crystal's structure and ground state.", "The crystal's relaxation began in space group P1 with 77 atoms in the primitive cell, and ended within 0.03 Å of the higher symmetry of space group P-1."]}, "run_times": {"this_property": ["HSE06 single point with band energies, 2 runs (77 atoms): 51 s (8 k-points, bands at 2 k-points) and 77 s (12 k-points, bands at 8 k-points) on 32 vCPUs (AMD EPYC).", "HSE06+SOC single point with band energies (77 atoms, 8 k-points, bands at 2 k-points): 7.4 min on 32 vCPUs (AMD EPYC).", "Together these used 5.1 vCPU-hours."]}}